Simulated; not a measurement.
{"formula": "CuInSe2", "space_group": "I-42d", "property": "relaxed structure and ground state", "method": {"name": "HSEsol", "program": "dft", "in_general": "The crystal is relaxed with density functional theory in a plane-wave PAW code, using HSEsol, a hybrid of PBEsol with a quarter of exact exchange at short range, with spin. DFT starts from a learned potential's guess (PET-MAD or PET-OMat) where that lies near the starting structure, and from the starting structure too where the guess goes far. A few collinear magnetic orders are tried wherever a moment survives, and the relaxation keeps the starting symmetry unless such an order lowers it. All this is at 0 K, for perfectly ordered crystals, without zero-point energy, spin–orbit coupling, a Hubbard U or long-range dispersion forces. Here r²SCAN relaxes each crystal first and searches its magnetic orders. HSEsol then relaxes it again on a coarser k-mesh, and its energy is corrected to the usual mesh by the change that r²SCAN shows between the two. In HSE06, where we tested it, that leaves an error of about 2 meV per atom in an insulator, and up to 20 in a metal. Where both functionals give a crystal no moments and a gap of over 0.15 eV, and r²SCAN shows that the coarser mesh displaces its structure, that is corrected in the same way.", "caveats": ["HSEsol keeps HSE06's screening length, which HSE06's authors chose partly by its agreement with 13 solids' measured band gaps, and this crystal may have been among them."]}, "structure": {"cell": {"a": 5.755, "c": 11.578}, "sites": [["Cu", "4a", 0, 0, 0], ["In", "4b", 0, 0, 0.5], ["Se", "8d", 0.2244, 0.25, 0.125]], "relaxed_in": "HSEsol", "starting_structure": "a measured one from the Crystallography Open Database", "before_relaxation": {"space_group": "I-42d", "cell": {"a": 5.784, "c": 11.621}, "sites": [["Cu", "4a", 0, 0, 0], ["In", "4b", 0, 0, 0.5], ["Se", "8d", 0.2274, 0.25, 0.125]]}}, "values": {"volume_Å3_per_atom": 23.96, "density_g_per_cm3": 5.83, "formation_energy_eV_per_atom": -0.588, "band_gap_eV": 0.8, "least_direct_gap_eV": 0.8, "magnetic_order": "none"}, "measured": ["Measured at 293 K: a = 5.784 Å and c = 11.621 Å (Souilah et al., Journal of Solid State Chemistry, 2010; COD 1563481). The relaxed volume is 1.4% smaller. In the measured cell, the relaxed fractional coordinates put every atom within 0.02 Å of its measured place."], "notes_on_the_results": {"notes": ["Relaxed CuInSe₂: space group I-42d, 8 atoms in the primitive cell, 23.96 Å³ per atom, 5.83 g/cm³", "Neighbours: Cu has 4 Se at 2.42 Å [CuSe₄ tetrahedron]. In has 4 Se at 2.58 Å [InSe₄ tetrahedron]. Se has 2 Cu at 2.42 Å and 2 In at 2.58 Å.", "Formation energy: −0.588 eV per atom, from fcc Cu (space group Fm-3m), tetragonal In (space group I4/mmm) and trigonal Se (space group P3_121).", "Magnetism: no moments. No lower state with moments came from a search in r²SCAN, or from a start with high spins in HSEsol.", "r²SCAN had relaxed the crystal to 24.57 Å³ per atom.", "Band gap (HSEsol): 0.80 eV, direct, at Γ. On this structure r²SCAN's gap is 0.16 eV, and direct."]}, "run_times": {"this_calculation": ["r²SCAN single point, 7 runs (8 atoms): from 15 s (200 k-points, light settings) to 2.1 min (200 k-points, spin-polarised, light settings) on 4 vCPUs (Intel Xeon), summing to 4.6 min.", "r²SCAN relaxation (8 atoms, 200 k-points, 4 steps): 45 s on 4 vCPUs (Intel Xeon).", "HSEsol single point, 6 runs (8 atoms, 75 k-points): from 22 s to 5.8 min (spin-polarised) on 16 vCPUs, summing to 11 min.", "PBEsol+U single point (8 atoms, 16 k-points, spin-polarised): 5 s on 4 vCPUs (Intel Xeon).", "HSEsol relaxation (8 atoms, 75 k-points, 5 steps): 7.9 min on 16 vCPUs (Intel Xeon).", "r²SCAN single point with band energies, 3 runs (8 atoms, 147 k-points): from 9 s (bands at 3 k-points) to 25 s (bands at 70 k-points) on 4 vCPUs (Intel Xeon), summing to 44 s.", "HSEsol single point with band energies (8 atoms, 75 k-points, bands at 3 k-points): 49 s on 16 vCPUs (AMD EPYC).", "Together these used 5.6 vCPU-hours."]}}